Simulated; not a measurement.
{"formula": "Rb7Au5O2", "space_group": "Immm", "property": "Mössbauer parameters", "of": {"nucleus": "197Au"}, "method": {"name": "r²SCAN", "program": "dft", "known_error": "Those of linear gold(I) were 11 to 38% too small, and those of square-planar gold(III) up to 1.9 mm/s off, most of all where the measured one is near zero."}, "notes": ["Spin–orbit coupling is left out, which can move the gradients at and beside Au. In our tests it moved some heavy elements' by next to nothing, and Bi's in Bi₂Se₃ by over half.", "The line was fitted to shifts from −1.47 to +2.45 mm/s, so one outside that range may be further off.", "The remaining notes are on the crystal's structure and ground state.", "In an intermetallic compound, boride, carbide or silicide of a transition metal, the gap in r²SCAN can be too wide as well as too narrow.", "With spin–orbit coupling a gap in r²SCAN is usually too narrow, so it needn't be nearer the real one than the gap without."], "values": {"sites": {"Au1": {"isomer_shift_mm_per_s": null, "quadrupole_splitting_mm_per_s": -6.23, "Vzz_1e21_V_per_m2": -58.7, "asymmetry": 0.01, "Vzz_axis": "along b (towards a neighbouring O)"}, "Au2": {"isomer_shift_mm_per_s": null, "quadrupole_splitting_mm_per_s": 0.57, "Vzz_1e21_V_per_m2": 5.27, "asymmetry": 0.4, "Vzz_axis": "along b"}, "Au3": {"isomer_shift_mm_per_s": null, "quadrupole_splitting_mm_per_s": 0.35, "Vzz_1e21_V_per_m2": 3.24, "asymmetry": 0.42, "Vzz_axis": "along b"}}}, "structure": {"cell": {"a": 5.681, "b": 9.345, "c": 16.535}, "sites": [["Rb", "2a", 0, 0, 0], ["Rb", "4h", 0, 0.2108, 0.5], ["Rb", "8l", 0, 0.278, 0.1669], ["Au", "2d", 0.5, 0, 0.5], ["Au", "4i", 0, 0, 0.3079], ["Au", "4j", 0.5, 0, 0.1523], ["O", "4g", 0, 0.2849, 0]], "relaxed_in": "r²SCAN", "starting_structure": "a measured one from the Crystallography Open Database"}, "ground_state": {"method": "r²SCAN", "program": "dft", "energy_above_hull_meV_per_atom": 4, "magnetic_order": "none"}, "notes_on_the_results": {"notes": ["The parameters are for atoms at rest. Velocities are for the γ ray of 77.3 keV. The splitting has the sign of eQVzz, for the ground level's tabulated quadrupole moment Q of +547 mb (Stone, IAEA, INDC(NDS)-0833, 2021). A site's number counts its element's sites in the structure's order.", "At Au1 the isomer shift comes out as +4.64 mm/s.", "At Au2 the isomer shift comes out as +8.15 mm/s.", "At Au3 the isomer shift comes out as +7.65 mm/s.", "By Löwdin's projections in the DFT code, Au1's d orbitals hold 9.52 electrons, and dxy + dx²−y² − (dxz + dyz)/2 − dz² is +0.44, with z along the axis of Vzz; Au2's d orbitals hold 9.95 electrons, and dxy + dx²−y² − (dxz + dyz)/2 − dz² is 0.00, with z along the axis of Vzz; Au3's d orbitals hold 9.95 electrons, and dxy + dx²−y² − (dxz + dyz)/2 − dz² is 0.00, with z along the axis of Vzz. These counts move charge from anions to cations, so they compare only between sites with like neighbours, and to about 0.03 electron. A positive imbalance makes Vzz more positive, but uneven p orbitals, which aren't counted, often outweigh it.", "The isomer shift is against a source in Pt, from the density at the nucleus by a straight line that is fitted to the measured shifts of 12 sites. It misses those by nearly a fifth of their range, so the shift isn't given as a value."]}, "run_times": {"this_property": ["r²SCAN single point with electric field gradients (14 atoms, 96 k-points): 44 s on 4 vCPUs (Intel Xeon).", "r²SCAN single point (14 atoms, 96 k-points): 31 s on 4 vCPUs (AMD EPYC).", "Together these used 5.0 vCPU-minutes."]}}